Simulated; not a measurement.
{"step": "Mo((CH3)3CN)2(N(CH3)2)2* + H* → Mo((CH3)3CN)2(N(CH3)2)* + HN(CH3)2*", "face": "tetragonal MoSi₂(112)", "about": "Part of a network of reactions for the thermal atomic layer deposition of MoSi2 on itself. The slab was cut from the crystal at rev-vdW-DF2's lattice (a = 3.215, c = 7.867 Å), and is 8.3 Å thick, with its lowest 57% of atoms held and Si outermost. In rev-vdW-DF2 it had the lowest surface energy of 19 endings of 9 low-index faces that aren't polar, each in its smallest cell, at chemical potentials midway between those of the film's equilibria with its two neighbouring solids. In rev-vdW-DF2's tests of this slab with Cl, CO and an adatom, a finer k-mesh than the energies' moved an energy of adsorption by up to 0.02 eV (1.8%), a wider cell (where the site was the same) by 0.03 eV (2.3%), and more held layers by 0.09 eV (7.4%), where the percentages are of those energies' mean size. Its outer atoms shift off their symmetric places, in patterns that lie within 0.02 eV a cell of one another. The film is taken to be this form of the crystal, though it may grow in another, or be amorphous.", "method": "Plane-wave PAW DFT in our DFT code. rev-vdW-DF2 made the structures and vibrations, from starts that learned potentials proposed, and r²SCAN+rVV10, optB88-vdW and RPBE are single points on those structures. optB88-vdW is close kin to rev-vdW-DF2, so their agreement shows little, and RPBE has no dispersion, so it binds large fragments too weakly. A star marks what is adsorbed. Each fragment is alone in its cell on a clean face, where a film that grows is crowded and rough. Energies are electronic, with no zero-point energy unless they say so. The slab is Mo32Si80, with its lowest 64 atoms held, in a cell of 1.65 nm² by 27.5 Å, with a dipole correction. Its k-mesh is 2×2 shifted for structures and 2×2 shifted for energies, which are extrapolated from a Gaussian smearing of 0.2 eV. Each energy had a search for lower electronic states. rev-vdW-DF2's also tested for a magnet, and the other methods have spin only where it found one. Wavenumbers are with the slab held still, so by the reduced mass the stretch of a bond to one of its atoms is too low, by up to about half where that atom is much the lighter. Reactants and products are each at their lowest found, and apart, from runs that aren't among those timed here. For a metal complex that any cycle doses, a whole silane, H2, O2, O3 and N2O, that is only among the forms in which it lands from the gas. Atoms count as bonded within 1.22 times the sum of their covalent radii plus 0.1 Å, and hollows of different stacking aren't told apart.", "search": "The learned potential PET-MAD began 18 scans and 40 guesses with the bonds half made, and refined the lowest. Another learned potential climbed from 32 copies of the lowest tops. A second search began from a low pose of Mo((CH3)3CN)2(N(CH3)2)2* that DFT had relaxed. DFT tried 3 of the lowest paths, and a lower one may exist. Moves between sites and conformers are taken to be faster than the step. One calculator jumped between all these structures, which is the likely cause of any warning on its trajectory's energy.", "known_errors": ["Against 15 barriers of small molecules on Ru, Rh, Ir and NiAl, derived from measurements (three are those of functionals that match molecular beams, one of them RPBE), the mean absolute error was 0.41 eV (46% of the mean size) in rev-vdW-DF2, 0.50 (55%) in r²SCAN+rVV10, 0.35 (39%) in optB88-vdW and 0.16 (18%) in RPBE. On average rev-vdW-DF2 put the 7 from the gas 0.56 eV (77%) too low, the 5 splittings on the surface 0.29 eV (31%) too low and the 3 recombinations 0.28 eV (22%) too high. In rev-vdW-DF2, 29 differences between them of over 0.2 eV (0.87 on average) were 58% off, and 86% had the right sign. So rev-vdW-DF2 missed our pass mark (0.2 eV and 25%, with differences under 50% off and 85% right in sign). RPBE met it. Trends between faces are barely tested. No measured case had a halogen, a precursor or a large ligand, or was on Mo or a silicide.", "In all 26 whole reactions that were checked against tabulated enthalpies (of metal halides, carbonyls and RuO₄), all four methods put the way from the gaseous precursor to the film too far uphill, by a mean 1.6 to 1.9 eV a molecule (47% to 57% of the mean size). Their spread doesn't show this error, and how it's shared among the steps is unknown.", "A random 162 steps were searched again on PET-MAD alone, about three times as hard and from another seed. In rev-vdW-DF2 its top was over 0.1 eV lower (about 14% of a typical barrier) in 24, and that much higher in 11. Only 10 of the lower ones were converged saddles that lead to the products, and those were at most 0.5 eV lower.", "As a test of the program alone, VASP made r²SCAN+rVV10 single points on the same structures for 1099 steps of smaller fragments without spin. Its barriers differed from our DFT code's by a mean 0.004 eV (0.6% of their mean size), and by at most 0.03."], "outcome": "The top is a saddle that was converged on DFT's forces, with a negative curvature along its mode. DFT relaxations from its two sides gave the structures before and after it. Those could stop at 0.05 eV/Å, so either may be a shelf and no true minimum.", "top_above_the_reactants_eV": {"rev-vdW-DF2": 1.59, "r²SCAN+rVV10": 1.73, "optB88-vdW": 1.68, "RPBE": 1.57, "range": "0.16 eV, 10% of their mean size (0.14 eV without RPBE)"}, "reaction_energy_eV": {"rev-vdW-DF2": -1.14, "r²SCAN+rVV10": -1.21, "optB88-vdW": -0.95, "RPBE": -1.35, "range": "0.40 eV, 34% of their mean size (0.26 eV without RPBE)", "signs": "agree"}, "rates": {"about": "By transition-state theory, at kT/h over the highest in free energy of the top and the two sides, with no tunnelling, diffusion or count of equivalent paths. Where two fragments meet, a constant is per site, and is to be multiplied by both coverages. The adsorbate's atoms vibrate harmonically on a rigid slab, with imaginary modes and those under 50 cm⁻¹ raised to that, which understates the entropy of what is loosely bound.", "°C": [200, 300, 400], "forward": {"rev-vdW-DF2_zero_point_change_to_the_top_eV": -0.1, "rev-vdW-DF2_prefactor_over_the_top_at_300_°C_per_s": "3.0e+13", "log10_rate_constant_per_s": {"rev-vdW-DF2": [-2.4, 0.4, 2.4], "r²SCAN+rVV10": [-4.0, -0.9, 1.3], "optB88-vdW": [-3.4, -0.4, 1.8], "RPBE": [-2.3, 0.5, 2.5], "range": [1.7, 1.4, 1.2], "range_without_RPBE": [1.6, 1.3, 1.1]}}, "backward": {"rev-vdW-DF2_zero_point_change_to_the_top_eV": -0.26, "rev-vdW-DF2_prefactor_over_the_top_at_300_°C_per_s": "8.9e+12", "log10_rate_constant_per_s": {"rev-vdW-DF2": [-13.4, -8.7, -5.4], "r²SCAN+rVV10": [-15.7, -10.7, -7.1], "optB88-vdW": [-12.4, -7.9, -4.7], "RPBE": [-15.5, -10.5, -6.9], "range": [3.3, 2.8, 2.4], "range_without_RPBE": [3.3, 2.8, 2.4]}}}, "in_rev-vdW-DF2": {"apart": {"Mo((CH3)3CN)2(N(CH3)2)2*": "Mo to 1 Mo and 2 Si; N to 1 Si (×2)", "H*": "H to 1 Si", "Mo((CH3)3CN)2(N(CH3)2)*": "Mo to 2 Mo and 5 Si; N to 1 Si (×2)", "HN(CH3)2*": "N to 1 Si"}, "along_the_path": {"before": {"eV_against_the_top_on_the_structures_mesh": -1.09, "parting_Mo1–N43_Å": 2.46, "forming_N43–H48_Å": 2.42, "bonded": "Mo to 1 Mo and 1 Si; N to 1 Si (×2); H to 1 Mo"}, "top": {"eV_against_the_top_on_the_structures_mesh": 0.0, "parting_Mo1–N43_Å": 3.65, "forming_N43–H48_Å": 1.45, "bonded": "Mo to 1 Mo and 1 Si; N to 1 Si (×2); H to 1 Mo"}, "after": {"eV_against_the_top_on_the_structures_mesh": -0.62, "parting_Mo1–N43_Å": 3.89, "forming_N43–H48_Å": 1.04, "bonded": "Mo to 1 Mo and 1 Si; N to 1 Si (×2)"}}, "at_the_top": {"bonds_to_the_slab_Å": {"Mo1–Si(s)": [2.65], "Mo1–Mo(s)": [2.87], "N15–Si(s)": [1.79], "N43–Si(s)": [1.86], "H48–Mo(s)": [1.96]}, "own_bonds_Å": {"C2–C6": 1.54, "C6–C7": 1.53, "C6–C11": 1.54, "Mo1–N15": 1.92, "C6–N15": 1.49, "C16–C20": 1.54, "C20–C21": 1.53, "C20–C25": 1.54, "Mo1–N29": 1.76, "C20–N29": 1.46, "Mo1–N34": 1.95, "C30–N34": 1.45, "N34–C35": 1.46, "C39–N43": 1.46, "N43–C44": 1.46}, "bader_charge_e": -0.9, "bader_charges_e": {"Mo1": 1.67, "C2": 0.01, "C6": 0.35, "C7": 0.02, "C11": 0.01, "N15": -1.46, "C16": 0.02, "C20": 0.38, "C21": 0.01, "C25": 0.03, "N29": -1.03, "C30": 0.34, "N34": -1.06, "C35": 0.3, "C39": 0.32, "N43": -1.29, "C44": 0.33}, "work_function_eV": {"clean": 4.59, "with_it": 3.3}, "d_band_centre_of_the_bonded_atoms_when_clean_eV": -0.28, "largest_move_of_a_slab_atom_Å": 0.26, "wavenumbers_cm-1": "1053i 40 50 62 82 87 89 96 107 117 121 125 132 136 151 154 164 169 178 198 206 218 226 228 233 239 247 250 274 281 283 289 291 297 310 322 350 358 366 373 374 394 455 478 509 515 518 558 567 634 780 791 856 893 895 897 897 900 926 935 937 967 1005 1007 1010 1012 1020 1023 1045 1053 1070 1099 1112 1128 1138 1154 1169 1170 1189 1192 1197 1202 1205 1222 1333 1335 1337 1338 1364 1368 1379 1384 1402 1405 1407 1413 1413 1414 1417 1421 1423 1425 1426 1431 1433 1437 1437 1439 1443 1445 1447 1454 1461 1463 2866 2876 2884 2902 2923 2927 2930 2935 2938 2941 2942 2955 2967 2970 2990 2993 2994 2999 3005 3008 3011 3011 3016 3019 3022 3024 3031 3036 3041 3062", "structure_Å": "Mo1 0.00 0.00 1.88; C2 2.11 3.37 2.89; H3 2.67 3.87 3.69; H4 2.46 3.76 1.93; H5 1.04 3.62 2.99; C6 2.33 1.85 2.98; C7 1.90 1.34 4.36; H8 2.17 0.28 4.49; H9 2.42 1.92 5.14; H10 0.82 1.45 4.51; C11 3.82 1.52 2.79; H12 4.21 1.93 1.85; H13 4.40 1.97 3.61; H14 3.99 0.43 2.80; N15 1.53 1.16 1.93; C16 -1.61 2.95 3.69; H17 -1.50 3.36 2.67; H18 -0.63 2.97 4.18; H19 -2.29 3.60 4.25; C20 -2.18 1.52 3.63; C21 -3.62 1.59 3.10; H22 -4.05 0.59 2.97; H23 -3.65 2.13 2.15; H24 -4.25 2.14 3.82; C25 -2.17 0.91 5.04; H26 -1.15 0.81 5.43; H27 -2.65 -0.09 5.04; H28 -2.75 1.55 5.72; N29 -1.35 0.69 2.76; C30 0.17 -1.84 4.34; H31 0.26 -2.93 4.49; H32 -0.87 -1.55 4.49; H33 0.79 -1.35 5.11; N34 0.62 -1.48 3.00; C35 1.94 -2.03 2.70; H36 2.32 -1.68 1.74; H37 1.90 -3.14 2.65; H38 2.66 -1.75 3.49; C39 -1.44 -3.98 2.39; H40 -1.91 -4.26 3.34; H41 -1.43 -4.87 1.73; H42 -0.39 -3.69 2.57; N43 -2.19 -2.91 1.74; C44 -3.14 -2.15 2.55; H45 -3.83 -1.62 1.87; H46 -3.73 -2.84 3.18; H47 -2.65 -1.40 3.18; H48 -3.03 -3.53 0.73; Mo(s) -0.20 -0.39 -0.95; Si(s) 1.67 1.13 0.15; Si(s) -1.65 -2.34 0.05; Mo(s) -3.43 -3.65 -1.18"}}, "notes": ["Whatever has over nine atoms other than H is in a wider cell than the rest. Each energy is taken against its own cell's clean slab."], "run_times": ["a search for a fragment's poses with the learned potential PET-MAD (159 atoms): 3,012 s on 16 vCPUs (AMD EPYC).", "a search for a step's saddles with the learned potential PET-MAD, 2 runs (160 atoms): 1,940 to 3,819 s each on 16 vCPUs (AMD EPYC).", "rev-vdW-DF2 search for a saddle and its ends in our DFT code, with the learned potential PET-MAD choosing the steps, 3 runs (160 atoms): 750 to 2,645 s each on 16 vCPUs (AMD EPYC, Intel Xeon).", "rev-vdW-DF2 relaxation of a slab in our DFT code (112 atoms): 64 s on 16 vCPUs (AMD EPYC).", "rev-vdW-DF2 single point on a slab in our DFT code, with a search for lower electronic states, 3 runs (112 to 160 atoms): 41 to 335 s each on 16 vCPUs (AMD EPYC).", "r²SCAN+rVV10 single point on a slab in our DFT code, with a search for lower electronic states, 2 runs (112 to 160 atoms): 120 to 314 s each on 16 vCPUs (AMD EPYC, Intel Xeon).", "optB88-vdW single point on a slab in our DFT code, with a search for lower electronic states, 2 runs (112 to 160 atoms): 40 to 67 s each on 16 vCPUs (AMD EPYC).", "RPBE single point on a slab in our DFT code, with a search for lower electronic states, 2 runs (112 to 160 atoms): 36 to 44 s each on 16 vCPUs (AMD EPYC).", "searches for saddles and their ends with a learned potential, and not DFT (160 atoms): 13 s on one shared H100.", "rev-vdW-DF2 force constants of an adsorbate by finite differences in our DFT code, 8 runs (160 atoms): 794 to 1,708 s each on 16 vCPUs (AMD EPYC, Intel Xeon)."]}